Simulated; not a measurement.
{"formula": "RhPt3Cu2", "space_group": "P4/mmm", "property": "optical response and colour of a metal", "method": {"name": "r²SCAN", "program": "dft", "known_error": "In our tests on 21 metals, its reflectance near 633 nm missed the measured one by 4 percentage points in the median, but by 19 to 28 in copper, TiN and AuAl₂, and in an earlier test by 38 in VN."}, "notes": ["The spectrum is that of independent particles, without local fields or spin–orbit coupling. The free electrons' damping isn't calculated, but taken as 0.1 eV. The transitions between bands are smeared by 0.1 eV, and their lifetimes, which would smooth peaks and dips, are left out.", "A reflectance is a flat surface's at normal incidence, and the colour is that of its mirror reflection in daylight. They and ε are means over polarisations. The film is free-standing and has that mean ε, and the sunlight is AM1.5G. The sphere is far smaller than the wavelength, and a value for a range is a mean over photon energy.", "r²SCAN puts the filled d bands of Cu too high, so any transitions from them begin too low, in a true metal by some tenths of an eV. These are the figures of the magnetic order that is given, and can change much with that order. The plasma energy and colour can be far off if the moments are false.", "The lowest plasmon is taken as the first energy at which ε₁ rises through zero with an ε₂ under 2, or under 5 if that zero is sharp.", "The remaining notes are on the crystal's structure and ground state.", "The magnetic orders were compared without spin–orbit coupling, which is strong on Rh, and can change which is lowest.", "r²SCAN can give a metal moments that are too large, or that the real one lacks, and can choose the wrong order."], "values": {"unscreened_plasma_energy_of_free_electrons_eV": 6.28, "least_unscreened_plasma_energy_over_polarisations_eV": 5.44, "polarisation_of_plasmon_and_onset": "across c", "lowest_plasmon_eV": null, "interband_onset_eV": null, "reflectance_percent": {"450 nm": 64, "550 nm": 67, "633 nm": 71, "650 nm": 71}, "permittivity_at_633_nm": {"ε1": -15, "ε2": 22}, "interband_ε2": {"0.5 eV": 113, "0.75 eV": 81, "1 eV": 58, "1.25 eV": 44, "1.5 eV": 30, "2 eV": 21, "3 eV": 13, "5 eV": 4.8}, "plasmonic_quality_−ε1/ε2_at_633_nm": 0.69, "colour_CIELAB": {"L*": 86, "a*": 1, "b*": 3, "C*": 4}, "sunlight_absorbed_by_an_opaque_piece_percent": 26, "daylight_through_a_10_nm_film_percent": 20, "width_of_hyperbolic_range_eV": 0.0, "absorption_of_a_small_sphere_in_water_um2_per_um3": {"400 to 700 nm": 14, "700 to 1350 nm": 2.7}, "mean_interband_ε2_from_800_to_2500_nm": 62}, "structure": {"cell": {"a": 2.743, "c": 11.059}, "sites": [["Rh", "1a", 0, 0, 0], ["Pt", "1d", 0.5, 0.5, 0.5], ["Pt", "2h", 0.5, 0.5, 0.1752], ["Cu", "2g", 0, 0, 0.3386]], "relaxed_in": "r²SCAN", "starting_structure": "a calculated one from the Alexandria database"}, "ground_state": {"method": "r²SCAN", "program": "dft", "energy_above_hull_meV_per_atom": 26, "magnetic_order": "ferromagnetic"}, "notes_on_the_results": {"notes": ["The free electrons' plasma energy is 6.28 eV (6.7 across c and 5.4 along c). The plasmon is given for light polarised across c, where the crystal conducts best. That polarisation's ε₁ first rises through zero at 7.96 eV, but with an ε₂ of 3.3 that is too damped to count as a plasmon. With such a loss a zero counts only if its width is under a fifth of its energy, and this one's width is 5.66 eV. That polarisation has no plasmon up to 24 eV.", "For light polarised across c, the ε₂ of the transitions between bands is already over 1 at 0.3 eV, the lowest energy that is looked at, so no onset is given.", "At 633 nm, depending on the polarisation, it reflects 72% across c and 67% along c, a contrast of 5 points.", "The absorption of a small sphere of it in water has no strong, clear peak between 0.5 and 5 eV, but rises to 107 μm² per μm³ by 5 eV. The sphere's plasmon needs ε₁ near −3.5 and a small ε₂.", "From 7.02 eV to 7.95 eV, ε₁ is negative for one polarisation and positive for another. But to count as hyperbolic it has to be larger in size than ε₂ in both, and no such range is 0.05 eV wide. Within that stretch it comes nearest at 7.33 eV, where ε is −0.27 + 3.7i across c and 0.25 + 3.5i along c."]}, "run_times": {"this_property": ["r²SCAN single point with independent-particle optics (6 atoms, 1,296 k-points, 324-point k-mesh for the optics, 106 bands, k·p interpolation between the k-points, spin-polarised): 2.1 min on 4 vCPUs (Intel Xeon)."]}}